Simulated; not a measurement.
{"formula": "Ba3Ga2Te6", "space_group": "C2/c", "property": "refractive index and optical absorption", "method": {"name": "r²SCAN+rVV10 by independent particles, moved to HSE06's gap, without excitons, local fields, phonons or spin–orbit coupling", "program": "dft", "known_error": "In our tests on 54 crystals with direct gaps over 1.2 eV, it missed the refractive index measured below the gap by 3% on average, while Abbe numbers were about a quarter too high, and absorption near the edge was often only half the measured."}, "notes": ["If p, d or f levels of Te form a band edge, spin–orbit coupling mixes them, which can brighten a weak or forbidden transition, though not one that parity forbids, and can shrink the spread between polarisations.", "The onsets share the error of HSE06's gap. In our tests on 150 semiconductors to which it gave 1 to 4 eV, HSE06 missed the measured gap by 0.3 eV on average, and was up to about 1 eV too narrow in ionic ones.", "The remaining notes are on the crystal's structure and ground state.", "The gap in r²SCAN+rVV10 is typically 20 to 30% too narrow, by our tests.", "With spin–orbit coupling a gap in r²SCAN+rVV10 is usually too narrow, so it needn't be nearer the real one than the gap without."], "caution": "Some of these results are doubtful; see the notes after them.", "structure": {"cell": {"a": 10.099, "b": 15.789, "c": 10.092, "beta": 90.97}, "sites": [["Ba", "4e", 0, 0.0381, 0.25], ["Ba", "8f", 0.0861, 0.3575, 0.0148], ["Ga", "8f", 0.1837, 0.1581, 0.5633], ["Te", "8f", 0.0705, 0.137, 0.9544], ["Te", "8f", 0.1757, 0.4603, 0.3265], ["Te", "8f", 0.22, 0.3072, 0.6776]], "relaxed_in": "r²SCAN+rVV10", "starting_structure": "a guess, made by putting other elements into another crystal's structure, and relaxing or resizing it with learned potentials"}, "values": {"refractive_index_at_long_wavelengths": 2.66, "electronic_permittivity": 7.06, "refractive_index_at_589_nm": 3.02, "refractive_index_at_589_nm_by_polarisation": {"at 6° from c": 2.98, "nearly perpendicular to the bc plane": 3.0, "along b": 3.07}, "birefringence_at_long_wavelengths": 0.066, "birefringence_at_589_nm": 0.089, "abbe_number": null, "onset_of_direct_absorption_at_1_per_μm_eV": 2.32, "onset_above_band_gap_eV": 0.46, "onset_of_direct_absorption_at_10_per_μm_eV": 2.63, "direct_absorption_at_589_nm_per_μm": 0.087, "efficiency_of_an_ideal_solar_cell_0.5_μm_thick_by_direct_absorption_percent": 13.4}, "ground_state": {"method": "r²SCAN+rVV10", "program": "dft", "energy_above_hull_meV_per_atom": 37, "magnetic_order": "none"}, "notes_on_the_results": {"notes": ["Every transition is moved up by 0.42 eV, which makes the least direct gap 1.86 eV, as in HSE06. That is also its band gap.", "The transition across r²SCAN+rVV10's least direct gap, at Γ, is forbidden or nearly so: its Kane energy 2|p|²/m is under 0.01 eV. The first transition at that point whose mean Kane energy is 1 eV or more lies 0.54 eV higher.", "Direct absorption that is under 1 per μm, but can still matter in a thick piece, begins at the least direct gap of 1.86 eV.", "Some polarisation reaches 1 per μm at 2.26 eV, and at 2.46 eV all of them do, a spread of 0.20 eV. The first polarisation lies at 5° from c and the last at 5° from a, 79° apart.", "Up to 9 eV, the mean ε₂, smoothed by 0.1 eV, has a peak of 12 at 5.1 eV.", "Light of 589 nm lies above the direct gap, so the index there is the real part of a complex one, which we haven't tested and which can change fast with the wavelength. The mean index rises by 0.4608 from 656 to 486 nm, for an Abbe number of 4.4, which doesn't count, since the crystal absorbs at or near those wavelengths.", "Sunlight (AM1.5G) offers 18.0 mA/cm² above the band gap of 1.86 eV, of which a film 500 nm thick on a mirror, with no reflection at its front, absorbs 9.4. With only the radiative loss of a perfect absorber with that gap, a film's efficiency would be 13.4%.", "Spin–orbit coupling, which is left out, narrows the least direct gap by 0.19 eV, and may move the onsets by as much. The absorption at 589 nm could then be much stronger.", "The remaining notes are on the crystal's structure and ground state.", "The ground state's band edges weren't searched for again with spin–orbit coupling, so its gap with that may be too wide."]}, "run_times": {"this_property": ["HSE06 single point with band energies (22 atoms, 12 k-points, bands at 3 k-points): 33 s on 32 vCPUs (Intel Xeon).", "r²SCAN+rVV10 single point with independent-particle optics (22 atoms, 3×3×3 k-mesh, 318 bands, k·p interpolation between the k-points): 65 s on 16 vCPUs (AMD EPYC).", "r²SCAN+rVV10 single point with independent-particle optics (22 atoms, 3×3×3 k-mesh, 1 k-point for the optics, 68 empty bands): 35 s on 16 vCPUs (AMD EPYC).", "Together these used 44 vCPU-minutes."]}}